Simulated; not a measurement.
{"series": "Core levels after adsorption of the compounds SiX4 on Si(100)-(2×1), with one NH₂ and one H on each dimer, and every NH₂ on the same side of the row", "what_changes": "the ligands", "about": "These values are gathered from the members' own records, and the series may have further members that aren't given here. A pair of members is compared in the methods that have both. The methods disagree on it if two put it in opposite orders, each by more than any stated margin, and it's otherwise too close to tell if one is within that margin. Signs are counted likewise. A percentage is null where the mean size is within the margin. Agreement between methods doesn't show that they're right.", "quantities": [{"quantity": "Si 2p3/2 binding energy from the clean face's vacuum level, in eV", "methods_and_checks": ["Plane-wave PAW DFT in VASP 6.6.1, as the difference of total energies with and without a core hole, corrected on a surface for the hole's periodic images. Each functional takes the same structure, which r²SCAN+rVV10 in our DFT code relaxed, mostly from a learned potential's proposal. Each element's binding energies are tied to one measured line, so the functionals' agreement on their size shows little, and it's their changes between members that test them. The runs have a frozen core, and on our test molecules r²SCAN's 2p shifts of Al, Si, P and S were on average 6 to 7% larger than all-electron PySCF's, by up to 0.6 eV, and some metals' were off by as large a share or more. A small shift whose initial- and final-state parts nearly cancel can be off by a larger one. A member with unlike atoms of an element gives the sort that its note names. Unless the quantity names an element, that atom can be of another element from one member to the next, as the one that binds comes first. Outside metals each face has its own zero, its vacuum level, so a change of binding energy between faces includes that of their potentials, and spectra wouldn't show it as it stands. Members can differ in their site and coverage, and their own records have the known errors."], "members": [{"member": "SiF4", "note": "2p3/2 of Si in SiF4, bonded to 4 F, and to N of the surface; its sort is unchecked against measurements", "r²SCAN": 108.26, "HSE06": 108.35, "PBEsol": 107.91}, {"member": "SiCl4", "note": "2p3/2 of Si in SiCl4, bonded to 4 Cl, and to N of the surface; its own record has a doubt; its sort is unchecked against measurements. Its energy was slow to settle, probably as electrons drifted into a level that the hole pulls down, so every functional's value may include some or all of that transfer.", "r²SCAN": 107.55, "HSE06": 107.67, "PBEsol": 107.27}], "agreement": {"margin": 0.1, "all methods": {"on_each_member's_sign": {"agree": 2, "disagree": 0}, "on_each_pair's_order": {"agree": 1, "disagree": 0}}, "HSE06 against r²SCAN": {"on_each_member's_sign": {"agree": 2, "disagree": 0}, "on_each_pair's_order": {"agree": 1, "disagree": 0}, "mean_difference": 0.105, "mean_absolute_difference_as_percent_of_the_mean_size": 0.1, "mean_absolute_difference_in_changes_between_members_as_percent_of_their_mean_size": 4.2}, "PBEsol against r²SCAN": {"on_each_member's_sign": {"agree": 2, "disagree": 0}, "on_each_pair's_order": {"agree": 1, "disagree": 0}, "mean_difference": -0.315, "mean_absolute_difference_as_percent_of_the_mean_size": 0.3, "mean_absolute_difference_in_changes_between_members_as_percent_of_their_mean_size": 9.9}}}, {"quantity": "shift of the named atom's line from the free molecule's, in eV", "methods_and_checks": ["Plane-wave PAW DFT in VASP 6.6.1, as the difference of total energies with and without a core hole, corrected on a surface for the hole's periodic images. Each functional takes the same structure, which r²SCAN+rVV10 in our DFT code relaxed, mostly from a learned potential's proposal. Each element's binding energies are tied to one measured line, so the functionals' agreement on their size shows little, and it's their changes between members that test them. The runs have a frozen core, and on our test molecules r²SCAN's 2p shifts of Al, Si, P and S were on average 6 to 7% larger than all-electron PySCF's, by up to 0.6 eV, and some metals' were off by as large a share or more. A small shift whose initial- and final-state parts nearly cancel can be off by a larger one. A member with unlike atoms of an element gives the sort that its note names. Unless the quantity names an element, that atom can be of another element from one member to the next, as the one that binds comes first. Outside metals each face has its own zero, its vacuum level, so a change of binding energy between faces includes that of their potentials, and spectra wouldn't show it as it stands. Members can differ in their site and coverage, and their own records have the known errors."], "members": [{"member": "SiF4", "note": "2p3/2 of Si in SiF4, bonded to 4 F, and to N of the surface; counted from free SiF4's Si bonded to 4 F; its sort is unchecked against measurements", "r²SCAN": -3.61, "HSE06": -3.62, "PBEsol": -3.68}, {"member": "SiCl4", "note": "2p3/2 of Si in SiCl4, bonded to 4 Cl, and to N of the surface; counted from free SiCl4's Si bonded to 4 Cl; its own record has a doubt; its sort is unchecked against measurements. Its energy was slow to settle, probably as electrons drifted into a level that the hole pulls down, so every functional's value may include some or all of that transfer.", "r²SCAN": -2.65, "HSE06": -2.61, "PBEsol": -2.71}], "agreement": {"margin": 0.1, "all methods": {"on_each_member's_sign": {"agree": 2, "disagree": 0}, "on_each_pair's_order": {"agree": 1, "disagree": 0}}, "HSE06 against r²SCAN": {"on_each_member's_sign": {"agree": 2, "disagree": 0}, "on_each_pair's_order": {"agree": 1, "disagree": 0}, "mean_difference": 0.015, "mean_absolute_difference_as_percent_of_the_mean_size": 0.8, "mean_absolute_difference_in_changes_between_members_as_percent_of_their_mean_size": 5.2}, "PBEsol against r²SCAN": {"on_each_member's_sign": {"agree": 2, "disagree": 0}, "on_each_pair's_order": {"agree": 1, "disagree": 0}, "mean_difference": -0.065, "mean_absolute_difference_as_percent_of_the_mean_size": 2.1, "mean_absolute_difference_in_changes_between_members_as_percent_of_their_mean_size": 1.0}}}]}